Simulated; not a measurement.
{"material": "Pm-3m Ti₃AlN(110) on R-3m PtCoO₂(01-12)", "family": "joints between two conductors", "design": {"substrate": "PtCoO2", "film": "Ti3AlN", "fit": 1}, "method": "One abrupt interface between two stoichiometric slabs in vacuum, at 0 K, with the film strained to the substrate. Each crystal was relaxed beforehand in r²SCAN+rVV10 in VASP. The learned potential PET-MAD ranked its faces and endings, and with D3 chose the arrangement, and but for a ferromagnet set the film's thinning and inner displacements and each slab's far face, which DFT holds as they are. r²SCAN+rVV10 in our DFT code (PAW, 480 eV, dipole correction) relaxed up to 6 Å on each side of the interface, and the same atoms of each slab alone, for up to three pairs of endings. The values are those of the pair with the highest work of separation less what its two cuts cost in the potential.", "check_against_measurements": {"summary": "The works were compared with published values for 30 pairs. The 6 pairs of solid elements, whose values rest on estimated surface energies, were 0.27 J/m² off (root mean square), but the 24 of a metal on a carbide, nitride or boride, mostly measured as liquid drops and then raised by 28% (the median by which the solid metals' calculated surface energies exceed their liquids' measured surface tensions), were 1.3 J/m² too high on average, and their differences hardly beat predicting none (1.15 against 1.26 J/m²). The work functions of 41 faces, nearly all of elements, were 0.31 eV off, and 0.11 eV too low on average. Works between other compounds, and the distance, are unchecked. About a fifth of the library was added after this comparison: most of its magnets, ordered alloys and semimetals, every crystal of over 24 atoms, and those with Pr, Nd or a noble gas.", "properties": {"work of separation": {"bar": "missed, with an error in a change of 1.18 J/m², against a bar of 0.45 and 1.44 for predicting no change", "least_change_taken_as_resolved": "1.45 J/m²"}, "contact potential": {"bar": "missed, with an error in a change of 0.41 eV, against a bar of 0.30 and 0.82 for predicting no change", "least_change_taken_as_resolved": "0.45 eV"}}}, "warnings": ["Nothing tests whether the two crystals would react, or whether this interface could be grown. Other faces, endings or oxygen contents can give very different values."], "caution": "Some of these results are doubtful; see the notes after them.", "substrate": {"formula": "PtCoO2", "space_group": "R-3m", "lattice_lengths_A": [2.815, 2.815, 17.819], "face": "(01-12)", "cells_in_the_ending": 1, "outer_planes_before_relaxing": "O, PtCo at 0.5 Å, O at 1.1 Å, O at 2.4 Å", "bare_work_function_eV": 5.07}, "film": {"formula": "Ti3AlN", "space_group": "Pm-3m", "lattice_lengths_A": [4.11, 4.11, 4.11], "face": "(110)", "cells_in_the_ending": 1, "outer_planes_before_relaxing": "Ti₂, TiAlN at 1.5 Å, Ti₂ at 2.9 Å", "bare_work_function_eV": 3.59}, "fit": "3 cells of Ti₃AlN(110) on 4 of PtCoO₂(01-12), with [1-10] along [2-1-10], in 69.4 Å² and 140 atoms; the film is strained by −0.1% and −3.1% in the plane and +1.6% along its normal", "values": {"work_of_separation_J_per_m2": 4.52, "shortest_distance_across_A": 2.04, "contact_potential_eV": -1.48}, "standard_errors": {}, "definitions": {"work_of_separation_J_per_m2": "The energy to part the interface into two relaxed slabs, with the film still strained.", "shortest_distance_across_A": "The shortest distance between an atom of the substrate and one of the film.", "contact_potential_eV": "The film's work function less the substrate's, on the bare faces that join."}, "search": ["the learned potential PET-MAD, with D3's dispersion, relaxed 30 placings of 3 pairs of endings, and has a work of separation of 4.81 J/m² for this one", "PtCoO₂ ends, before relaxing and in one cell of its face, in O, PtCo at 0.5 Å, O at 1.1 Å, O at 2.4 Å", "Ti₃AlN ends, before relaxing and in one cell of its face, in Ti₂, TiAlN at 1.5 Å, Ti₂ at 2.9 Å"], "other_endings": ["in the same DFT with Ti₃AlN ending in Ti, TiAlN at 1.5 Å, Ti₂ at 2.9 Å, which ranks 1.17 J/m² behind: contact potential −2.14 eV and work of separation 3.27 J/m²"], "bonding": "shortest distance across 2.04 Å (Ti–O, the film's atom first); contacts within 1.17 times their covalent radii and 0.7 Å of both atoms' shortest: Ti–O 11.5 per nm² at 2.04–2.08 Å, Ti–Co 8.7 per nm² at 2.39–2.70 Å, Ti–Pt 13.0 per nm² at 2.70–3.10 Å", "structure": {"cell_A": [[5.631, 0.0, 0.0], [0.0, 12.316, 0.0], [0.0, 0.0, 35.84]], "symbols": "O Co Pt O O Co Pt O O Co Pt O O Co Pt O O Co Pt O O Co Pt O O Co Pt O O Co Pt O O Co Pt O O Co Pt O O Co Pt O O Co Pt O O Co Pt O O Co Pt O O Co Pt O O Co Pt O O Co Pt O O Co Pt O O Co Pt O O Co Pt O Ti Al N Ti Ti Ti Al N Ti Ti Ti Al N Ti Ti Ti Al N Ti Ti Ti Al N Ti Ti Ti Al N Ti Ti Ti Al N Ti Ti Ti Al N Ti Ti Ti Al N Ti Ti Ti Al N Ti Ti Ti Al N Ti Ti Ti Al N Ti Ti", "substrate_atoms": 80, "positions_from_the_learned_potential_A": [[1.41, 2.41, 6.77], [0.0, 3.49, 7.28], [1.41, 0.53, 7.33], [1.41, 4.72, 7.74], [0.0, 3.09, 9.09], [1.41, 4.24, 9.59], [5.63, 1.15, 9.63], [0.0, 5.38, 10.13], [1.41, 3.73, 11.42], [0.0, 4.87, 11.94], [1.41, 1.79, 11.94], [1.41, 6.02, 12.45], [0.0, 4.37, 13.75], [1.41, 5.53, 14.26], [5.63, 2.43, 14.24], [5.63, 0.52, 14.81], [1.41, 5.0, 16.09], [0.01, 12.29, 16.79], [1.41, 3.12, 16.59], [1.41, 1.22, 17.24], [1.41, 8.57, 6.77], [0.0, 9.65, 7.28], [1.41, 6.69, 7.33], [1.41, 10.88, 7.74], [0.0, 9.25, 9.09], [1.41, 10.4, 9.59], [5.63, 7.31, 9.63], [0.0, 11.53, 10.13], [1.41, 9.89, 11.42], [0.0, 11.03, 11.94], [1.41, 7.95, 11.94], [1.41, 12.17, 12.48], [0.0, 10.54, 13.78], [1.41, 11.69, 14.31], [5.63, 8.6, 14.27], [5.63, 6.68, 14.76], [1.41, 11.19, 16.2], [0.0, 6.06, 16.66], [1.41, 9.24, 16.72], [1.41, 7.25, 17.18], [4.23, 2.41, 6.77], [2.82, 3.49, 7.28], [4.22, 0.53, 7.33], [4.23, 4.72, 7.74], [2.82, 3.09, 9.09], [4.22, 4.24, 9.59], [2.81, 1.15, 9.63], [2.82, 5.38, 10.13], [4.22, 3.73, 11.42], [2.82, 4.87, 11.94], [4.22, 1.79, 11.94], [4.22, 6.02, 12.46], [2.81, 4.37, 13.75], [4.22, 5.52, 14.26], [2.82, 2.43, 14.24], [2.82, 0.52, 14.81], [4.22, 4.99, 16.09], [2.81, 12.29, 16.79], [4.22, 3.09, 16.6], [4.22, 1.19, 17.29], [4.23, 8.57, 6.77], [2.82, 9.65, 7.28], [4.22, 6.69, 7.33], [4.23, 10.88, 7.74], [2.82, 9.25, 9.09], [4.22, 10.4, 9.59], [2.81, 7.31, 9.63], [2.82, 11.53, 10.13], [4.22, 9.89, 11.42], [2.82, 11.03, 11.94], [4.22, 7.95, 11.94], [4.22, 12.17, 12.49], [2.82, 10.54, 13.78], [4.22, 11.69, 14.31], [2.81, 8.6, 14.27], [2.82, 6.68, 14.76], [4.23, 11.16, 16.24], [2.81, 6.06, 16.66], [4.22, 9.22, 16.75], [4.22, 7.23, 17.21], [4.22, 4.61, 29.07], [1.4, 4.61, 28.72], [4.22, 6.66, 28.89], [2.78, 6.66, 27.53], [0.03, 6.66, 27.52], [1.41, 4.61, 25.89], [4.22, 4.61, 26.0], [1.41, 6.67, 26.0], [0.01, 6.66, 24.51], [2.81, 6.66, 24.51], [4.23, 4.61, 23.26], [1.41, 4.6, 23.11], [4.22, 6.61, 22.94], [2.83, 6.26, 21.4], [5.61, 6.26, 21.4], [1.41, 4.6, 19.18], [4.22, 4.58, 19.33], [1.41, 6.6, 19.95], [0.03, 7.33, 18.67], [2.79, 7.33, 18.67], [4.22, 8.72, 29.07], [1.4, 8.71, 28.72], [4.22, 10.77, 28.89], [2.78, 10.77, 27.53], [0.03, 10.76, 27.52], [1.41, 8.72, 25.89], [4.22, 8.72, 26.0], [1.41, 10.77, 26.0], [0.01, 10.77, 24.51], [2.81, 10.77, 24.51], [4.22, 8.66, 23.05], [1.41, 8.69, 23.13], [4.22, 10.78, 23.1], [2.8, 10.77, 21.67], [0.02, 10.77, 21.66], [1.41, 8.7, 20.5], [4.22, 8.8, 20.35], [1.41, 10.76, 20.13], [0.02, 10.63, 18.65], [2.8, 10.62, 18.66], [4.22, 0.51, 29.07], [1.4, 0.5, 28.72], [4.22, 2.56, 28.89], [2.78, 2.56, 27.53], [0.03, 2.55, 27.52], [1.41, 0.51, 25.89], [4.22, 0.51, 26.0], [1.41, 2.56, 26.0], [0.01, 2.56, 24.51], [2.81, 2.56, 24.51], [4.22, 0.58, 23.01], [1.41, 0.55, 23.09], [4.22, 2.61, 22.92], [2.83, 2.96, 21.37], [5.62, 2.95, 21.37], [1.41, 0.5, 20.42], [4.22, 0.39, 20.26], [1.41, 2.6, 19.93], [0.03, 1.98, 18.57], [2.8, 1.98, 18.57]], "relaxed_positions_A": [[1.41, 2.41, 6.77], [0.0, 3.49, 7.28], [1.41, 0.53, 7.33], [1.41, 4.72, 7.74], [0.0, 3.09, 9.09], [1.41, 4.24, 9.59], [5.63, 1.15, 9.63], [0.0, 5.38, 10.13], [1.41, 3.73, 11.42], [0.0, 4.87, 11.94], [1.41, 1.79, 11.94], [1.41, 6.02, 12.45], [0.0, 4.37, 13.75], [1.41, 5.53, 14.27], [5.63, 2.42, 14.24], [5.63, 0.52, 14.8], [1.41, 5.01, 16.08], [0.0, 12.27, 16.82], [1.41, 3.11, 16.59], [1.41, 1.21, 17.3], [1.41, 8.57, 6.77], [0.0, 9.65, 7.28], [1.41, 6.69, 7.33], [1.41, 10.88, 7.74], [0.0, 9.25, 9.09], [1.41, 10.4, 9.59], [5.63, 7.31, 9.63], [0.0, 11.53, 10.13], [1.41, 9.89, 11.42], [0.0, 11.03, 11.94], [1.41, 7.95, 11.94], [1.41, 12.18, 12.47], [-0.0, 10.54, 13.78], [1.41, 11.7, 14.31], [5.63, 8.6, 14.27], [5.63, 6.68, 14.77], [1.41, 11.19, 16.18], [0.01, 6.06, 16.68], [1.41, 9.24, 16.68], [1.41, 7.27, 17.22], [4.23, 2.41, 6.77], [2.82, 3.49, 7.28], [4.22, 0.53, 7.33], [4.23, 4.72, 7.74], [2.82, 3.09, 9.09], [4.22, 4.24, 9.59], [2.81, 1.15, 9.63], [2.82, 5.38, 10.13], [4.22, 3.73, 11.42], [2.82, 4.87, 11.94], [4.22, 1.79, 11.94], [4.22, 6.02, 12.45], [2.81, 4.37, 13.75], [4.22, 5.53, 14.27], [2.82, 2.42, 14.24], [2.82, 0.53, 14.8], [4.22, 4.99, 16.1], [2.81, 12.27, 16.82], [4.22, 3.08, 16.6], [4.22, 1.18, 17.34], [4.23, 8.57, 6.77], [2.82, 9.65, 7.28], [4.22, 6.69, 7.33], [4.23, 10.88, 7.74], [2.82, 9.25, 9.09], [4.22, 10.4, 9.59], [2.81, 7.31, 9.63], [2.82, 11.53, 10.13], [4.22, 9.89, 11.42], [2.82, 11.03, 11.94], [4.22, 7.95, 11.94], [4.22, 12.18, 12.48], [2.82, 10.54, 13.78], [4.22, 11.7, 14.32], [2.82, 8.6, 14.27], [2.82, 6.68, 14.77], [4.22, 11.18, 16.21], [2.81, 6.06, 16.68], [4.22, 9.23, 16.74], [4.22, 7.24, 17.27], [4.22, 4.62, 29.13], [1.4, 4.62, 28.78], [4.22, 6.67, 28.95], [2.78, 6.67, 27.59], [0.03, 6.67, 27.58], [1.41, 4.62, 25.95], [4.22, 4.62, 26.06], [1.41, 6.67, 26.06], [0.01, 6.67, 24.57], [2.82, 6.67, 24.57], [4.22, 4.61, 23.29], [1.41, 4.61, 23.16], [4.22, 6.62, 23.01], [2.83, 6.27, 21.47], [5.61, 6.27, 21.46], [1.41, 4.61, 19.3], [4.22, 4.59, 19.43], [1.41, 6.62, 20.01], [0.03, 7.3, 18.72], [2.79, 7.3, 18.72], [4.22, 8.73, 29.13], [1.4, 8.72, 28.78], [4.22, 10.78, 28.95], [2.78, 10.78, 27.59], [0.03, 10.77, 27.58], [1.41, 8.73, 25.95], [4.22, 8.73, 26.06], [1.41, 10.78, 26.06], [0.01, 10.78, 24.57], [2.82, 10.78, 24.57], [4.22, 8.66, 23.11], [1.41, 8.68, 23.16], [4.22, 10.79, 23.15], [2.78, 10.78, 21.74], [0.02, 10.78, 21.73], [1.41, 8.73, 20.52], [4.22, 8.8, 20.4], [1.41, 10.76, 20.17], [0.03, 10.59, 18.67], [2.79, 10.59, 18.68], [4.22, 0.52, 29.13], [1.4, 0.51, 28.78], [4.22, 2.57, 28.95], [2.78, 2.57, 27.59], [0.03, 2.56, 27.58], [1.41, 0.52, 25.95], [4.22, 0.52, 26.06], [1.41, 2.57, 26.06], [0.01, 2.57, 24.57], [2.82, 2.57, 24.57], [4.22, 0.59, 23.04], [1.41, 0.58, 23.12], [4.22, 2.62, 22.98], [2.82, 2.96, 21.42], [5.62, 2.95, 21.42], [1.41, 0.47, 20.44], [4.22, 0.39, 20.29], [1.41, 2.57, 19.97], [0.03, 1.97, 18.61], [2.79, 1.97, 18.61]], "largest_force_eV_per_A": 0.041}, "notes_on_the_results": {"known_limit": "Where a line on other endings gives only their values, their warnings weren't printed. Such an ending may have a field, charge in its bands, next to no gap or rearranged atoms, as about half of those in a test of junctions did. "}, "run_times": ["structure search with the learned potential PET-MAD and D3 (140 atoms): 445 s on 16 vCPUs (AMD EPYC).", "r²SCAN+rVV10 relaxation of a slab in our DFT code, 5 runs (60 to 140 atoms): 58 to 769 s each on 16 vCPUs (AMD EPYC, Intel Xeon).", "r²SCAN+rVV10 single point of a slab in our DFT code, 5 runs (60 to 140 atoms): 67 to 460 s each on 16 vCPUs (AMD EPYC, Intel Xeon)."]}